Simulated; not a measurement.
{"material": "amorphous SiO₂/largely crystalline HfO₂ with an oxide layer of 50% In and 50% Mo", "family": "dipole layers between amorphous silica and largely crystalline hafnia", "design": {"dopant": "Mo", "codopant": "In", "share": 50}, "added_cations_1e14_per_cm2": {"In": 3.63, "Mo": 3.63}, "method": "Learned potentials made this structure. NEP89 quenched the two films, and PET-MAD relaxed them, and then, with every mass set to 25 u, melted the middle of the stack at 5000 K, held it at 3200 K for 4.5 ps, cooled it to 1400 K in 9 ps and then to 100 K, and relaxed it. r²SCAN at 500 eV (PAW, Γ point, dipole correction) then relaxed it for up to 12 steps, towards 0.12 eV/Å. Atoms tagged 0 stayed where the potentials put them, and those tagged 2 moved as one body. The undoped stacks' and crystalline oxides' values were calculated beforehand in the DFT code, with the same PAW files. A threshold shift is the vacuum step of a blank, which is the same stack with a layer of HfO₂, less this stack's.", "check_against_measurements": "This method missed its check: for six elements, differences between mean shifts were 0.32 V off, where 0.25 was allowed and predicting no change gives 0.44. That supports a large change's direction, and not its size. The other quantities are unchecked. No measured shift was compared for In. No measured shift was compared for Mo.", "limits": "There is no silicon channel, gate metal or fixed charge, and the layer was put at the interface by hand. The potentials have no explicit long-range electrostatics. PET-MAD's energies favour large dipoles more than r²SCAN's do, so it probably exaggerates differences between layers. The slab's free faces can set its gap. The melt's height is fixed by an assumed volume for each oxide, which the added thickness mostly repeats.", "note": "This is one small glass. Its step scatters from glass to glass by 0.6 to 1.2 V, depending on the layer, so only the mean of many is a prediction. A state's shares are as the DFT code divides it among the atoms, and another division would give other shares.", "zero_of_the_shifts": "The blank only adds HfO₂ to HfO₂, which should shift nothing, yet its vacuum step lies 0.26 ± 0.05 V from that of the stack with no layer, for an unknown cause. So the zero of these shifts is unsure by about that much, and those from the blank were mostly more negative than the measured ones. This layer's mean shift is negative from the blank and positive from the stack with no layer, so the calculation doesn't show which way it moves a threshold.", "threshold_shift_of_all_cells_V": {"mean": -0.236, "standard_error": 0.079, "cells": 126, "mean_from_the_stack_with_no_layer": 0.022}, "r2SCAN": {"vacuum_step_hafnia_less_silica_eV": -1.596, "slab_gap_eV": 2.071, "highest_filled_state_shares": {"O": 0.94, "Si": 0.04, "Hf": 0.0, "Mo": 0.0, "In": 0.02}, "lowest_empty_state_shares": {"O": 0.38, "Si": 0.01, "Hf": 0.02, "Mo": 0.55, "In": 0.04}, "threshold_shift_V": 0.319, "largest_force_left_eV_per_angstrom": 0.053, "dopants": {"In": {"effective_coordination_number": 4.32, "oxygen_bond_angstrom": 2.109, "share_of_its_oxygens_on_Si": 0.4, "share_of_its_oxygens_on_Hf": 0.53}, "Mo": {"effective_coordination_number": 4.58, "oxygen_bond_angstrom": 1.833, "share_of_its_oxygens_on_Si": 0.25, "share_of_its_oxygens_on_Hf": 0.65}}, "Si_O_Si_bridges": 41, "oxygens_on_one_Si": 14, "O_O_bonds": 0}, "structure_from_the_learned_potentials": {"cell_angstrom": [10.5, 10.5, 30.0], "elements": "O O O O O O Si O Si Si Si O O O O O Si Si Si O O O O O O Si Si Si O O O Si O O O O Si O O O O Si O O O O Si Si O O Si Si O O Si O O O O O Si Si Si Si O O O Si O O O Si O O Hf O O Hf Hf Hf O O O Hf O O O O Hf O O O Hf O O Hf O O O O Hf O Hf O O Hf O O O O O O Hf Hf Hf O Hf Hf O O O Hf Hf O Hf O O O Hf O Hf O O O O O O O O Hf Hf O O Hf Mo O O O In O O O O O O Mo O O In O O In O Mo O In O O Mo O", "tags": "01000110010010111010110110011101111010000110111101110000110000011010101022221112112112212212212122211122122221112211111112221112121121212122221111111111111111111111111111", "positions_angstrom": [[2.609, 7.785, 8.311], [8.763, 3.384, 12.805], [5.663, 5.964, 8.528], [4.306, 8.141, 6.363], [8.296, 1.01, 6.2], [5.966, 7.054, 12.692], [8.138, 0.009, 15.065], [8.242, 5.737, 7.523], [5.286, 4.387, 8.462], [3.936, 8.272, 17.117], [10.488, 8.053, 6.477], [6.395, 3.799, 7.452], [1.736, 3.344, 12.888], [2.153, 3.563, 5.743], [5.318, 3.72, 9.927], [1.363, 9.868, 9.371], [1.416, 4.602, 11.883], [8.825, 5.439, 6.037], [1.312, 8.253, 9.136], [3.838, 4.085, 7.8], [4.824, 1.113, 10.189], [2.3, 5.895, 12.328], [0.274, 1.742, 6.033], [8.512, 1.615, 15.025], [8.119, 8.308, 11.879], [6.728, 1.001, 6.53], [0.624, 3.317, 6.277], [9.648, 8.009, 14.028], [7.941, 7.402, 9.568], [6.631, 10.482, 14.448], [6.477, 1.127, 8.158], [5.776, 0.191, 9.277], [0.374, 7.846, 13.01], [6.889, 9.854, 10.097], [6.53, 2.216, 11.791], [6.797, 8.0, 7.547], [0.357, 3.37, 9.479], [1.538, 8.068, 5.959], [9.853, 0.628, 8.227], [2.889, 5.972, 6.288], [6.051, 10.086, 6.106], [1.741, 7.449, 12.198], [0.483, 1.8, 10.033], [4.785, 4.361, 5.383], [4.981, 2.414, 14.485], [1.539, 4.147, 10.319], [5.198, 2.488, 10.984], [0.049, 0.284, 9.597], [9.567, 6.902, 5.739], [9.419, 3.906, 10.103], [8.122, 8.843, 10.36], [7.534, 6.92, 12.499], [9.976, 4.324, 5.707], [4.895, 9.647, 8.427], [7.15, 6.618, 8.34], [6.222, 2.207, 5.546], [8.195, 1.964, 18.504], [1.354, 7.613, 10.622], [7.487, 4.775, 5.274], [0.604, 3.731, 7.831], [3.409, 4.463, 6.266], [5.507, 8.925, 7.109], [6.265, 3.812, 5.832], [9.043, 4.436, 11.648], [2.933, 8.31, 12.87], [0.049, 7.833, 8.129], [2.152, 5.659, 15.918], [2.859, 7.511, 6.727], [7.876, 5.583, 11.639], [9.984, 9.557, 6.128], [8.28, 10.094, 16.647], [9.77, 0.587, 6.62], [8.916, 3.535, 22.712], [1.923, 8.786, 22.719], [7.166, 10.199, 23.198], [3.666, 1.14, 24.726], [0.188, 4.737, 21.007], [3.529, 0.755, 18.906], [1.974, 3.396, 20.525], [5.418, 2.287, 24.3], [0.239, 7.529, 20.703], [5.508, 4.322, 19.329], [3.672, 8.831, 24.677], [8.849, 3.207, 20.641], [2.49, 3.043, 15.308], [1.919, 6.064, 22.91], [7.169, 6.39, 24.722], [4.23, 4.063, 17.011], [7.168, 4.949, 23.196], [1.919, 3.536, 22.715], [1.736, 10.24, 19.055], [5.421, 3.533, 22.713], [3.667, 10.199, 23.201], [7.348, 4.734, 21.129], [8.918, 8.784, 22.716], [1.775, 3.796, 17.12], [0.169, 6.39, 24.724], [5.416, 0.812, 22.912], [7.168, 1.141, 24.722], [6.266, 1.024, 16.846], [10.391, 5.961, 19.403], [2.043, 4.912, 18.989], [8.917, 2.287, 24.297], [3.669, 3.582, 24.671], [3.126, 7.394, 20.308], [1.92, 7.535, 24.302], [1.918, 0.814, 22.911], [0.167, 1.142, 24.724], [3.67, 6.388, 24.722], [3.679, 0.855, 16.919], [9.048, 10.196, 19.041], [3.571, 4.681, 21.097], [0.168, 10.2, 23.2], [3.668, 4.949, 23.196], [9.047, 8.853, 20.596], [0.856, 7.464, 18.289], [5.504, 2.815, 20.685], [3.923, 5.859, 19.466], [8.834, 4.504, 18.998], [4.222, 6.731, 17.547], [3.119, 0.744, 13.947], [5.419, 7.536, 24.298], [1.918, 2.286, 24.3], [0.167, 8.832, 24.675], [5.375, 8.955, 20.393], [3.669, 9.944, 20.98], [7.301, 2.089, 21.003], [8.918, 0.811, 22.909], [1.808, 8.852, 20.589], [5.416, 8.784, 22.713], [4.849, 0.503, 15.43], [7.163, 9.589, 21.109], [5.419, 6.061, 22.907], [0.162, 2.291, 20.366], [7.166, 8.832, 24.672], [3.582, 2.101, 20.613], [7.168, 3.583, 24.674], [6.666, 9.227, 18.678], [0.165, 3.583, 24.671], [0.168, 4.951, 23.197], [8.919, 7.536, 24.301], [8.919, 6.063, 22.91], [4.016, 2.818, 12.073], [7.136, 5.707, 19.408], [7.285, 0.288, 18.144], [4.995, 5.812, 14.938], [8.43, 6.944, 13.89], [5.58, 0.96, 19.386], [8.65, 2.982, 16.711], [10.296, 7.566, 15.51], [2.21, 2.416, 18.572], [8.604, 7.1, 19.525], [4.165, 9.197, 18.434], [10.426, 5.165, 12.116], [0.131, 10.014, 21.145], [3.189, 2.48, 13.741], [6.974, 3.801, 15.707], [5.68, 6.986, 20.044], [0.15, 1.039, 18.718], [0.115, 2.552, 17.119], [4.696, 8.835, 15.723], [4.503, 7.619, 13.896], [9.481, 9.773, 10.328], [5.586, 4.917, 16.316], [0.18, 5.309, 17.292], [7.14, 2.543, 13.664], [6.699, 5.832, 17.369], [9.17, 9.543, 14.26], [1.083, 6.914, 16.578], [2.394, 8.242, 16.483]]}, "structure_after_r2SCAN": {"cell_angstrom": [10.5, 10.5, 30.0], "elements": "O O O O O O Si O Si Si Si O O O O O Si Si Si O O O O O O Si Si Si O O O Si O O O O Si O O O O Si O O O O Si Si O O Si Si O O Si O O O O O Si Si Si Si O O O Si O O O Si O O Hf O O Hf Hf Hf O O O Hf O O O O Hf O O O Hf O O Hf O O O O Hf O Hf O O Hf O O O O O O Hf Hf Hf O Hf Hf O O O Hf Hf O Hf O O O Hf O Hf O O O O O O O O Hf Hf O O Hf Mo O O O In O O O O O O Mo O O In O O In O Mo O In O O Mo O", "tags": "01000110010010111010110110011101111010000110111101110000110000011010101022221112112112212212212122211122122221112211111112221112121121212122221111111111111111111111111111", "positions_angstrom": [[2.609, 7.785, 8.311], [8.777, 3.333, 12.815], [5.663, 5.964, 8.528], [4.306, 8.141, 6.363], [8.296, 1.01, 6.2], [6.051, 6.831, 12.576], [8.255, -0.163, 14.879], [8.242, 5.737, 7.523], [5.286, 4.387, 8.462], [4.031, 7.895, 16.834], [10.488, 8.053, 6.477], [6.395, 3.799, 7.452], [1.801, 3.129, 12.771], [2.153, 3.563, 5.743], [5.372, 3.718, 9.914], [1.352, 9.812, 9.411], [1.515, 4.447, 11.845], [8.825, 5.439, 6.037], [1.304, 8.21, 9.134], [3.838, 4.085, 7.8], [4.829, 1.108, 10.179], [2.407, 5.75, 12.273], [0.274, 1.742, 6.033], [8.617, 1.438, 14.938], [8.126, 8.267, 11.868], [6.728, 1.001, 6.53], [0.624, 3.317, 6.277], [9.744, 7.852, 13.986], [7.94, 7.401, 9.561], [6.772, 10.322, 14.2], [6.477, 1.127, 8.158], [5.784, 0.181, 9.274], [0.49, 7.633, 13.01], [6.879, 9.84, 10.109], [6.615, 2.152, 11.716], [6.797, 8.0, 7.547], [0.409, 3.313, 9.455], [1.538, 8.068, 5.959], [9.853, 0.628, 8.227], [2.889, 5.972, 6.288], [6.051, 10.086, 6.106], [1.801, 7.293, 12.109], [0.541, 1.751, 10.019], [4.785, 4.361, 5.383], [5.012, 2.143, 14.388], [1.615, 4.077, 10.263], [5.276, 2.473, 10.944], [0.051, 0.255, 9.594], [9.567, 6.902, 5.739], [9.483, 3.816, 10.101], [8.116, 8.833, 10.362], [7.623, 6.821, 12.422], [9.976, 4.324, 5.707], [4.895, 9.647, 8.427], [7.15, 6.618, 8.34], [6.222, 2.207, 5.546], [8.24, 1.55, 18.347], [1.32, 7.47, 10.57], [7.487, 4.775, 5.274], [0.604, 3.731, 7.831], [3.409, 4.463, 6.266], [5.507, 8.925, 7.109], [6.265, 3.812, 5.832], [9.13, 4.339, 11.64], [3.027, 8.172, 12.678], [0.049, 7.833, 8.129], [2.146, 5.317, 15.597], [2.859, 7.511, 6.727], [8.036, 5.534, 11.538], [9.984, 9.557, 6.128], [8.344, 9.792, 16.418], [9.77, 0.587, 6.62], [9.002, 3.04, 22.4], [2.009, 8.291, 22.407], [7.252, 9.705, 22.885], [3.752, 0.645, 24.414], [0.234, 4.252, 20.699], [3.584, 0.323, 18.634], [2.029, 2.92, 20.237], [5.504, 1.792, 23.988], [0.334, 7.047, 20.452], [5.64, 3.878, 19.008], [3.757, 8.336, 24.365], [8.883, 2.716, 20.322], [2.51, 2.64, 15.158], [2.005, 5.569, 22.597], [7.255, 5.896, 24.409], [4.174, 3.781, 16.869], [7.254, 4.454, 22.884], [2.005, 3.041, 22.403], [1.804, 9.801, 18.752], [5.507, 3.038, 22.401], [3.753, 9.704, 22.889], [7.488, 4.298, 20.803], [9.004, 8.289, 22.403], [1.81, 3.415, 16.889], [0.255, 5.895, 24.412], [5.502, 0.317, 22.6], [7.254, 0.646, 24.41], [6.297, 0.646, 16.625], [10.511, 5.527, 19.143], [2.091, 4.492, 18.764], [9.003, 1.792, 23.985], [3.755, 3.087, 24.359], [3.306, 6.934, 20.086], [2.006, 7.04, 23.989], [2.004, 0.319, 22.599], [0.253, 0.647, 24.412], [3.756, 5.894, 24.41], [3.746, 0.415, 16.645], [9.109, 9.738, 18.775], [3.708, 4.173, 20.774], [0.254, 9.706, 22.888], [3.754, 4.454, 22.884], [9.127, 8.388, 20.298], [1.14, 7.015, 18.132], [5.541, 2.371, 20.381], [4.012, 5.388, 19.178], [8.892, 4.04, 18.608], [4.288, 6.334, 17.24], [3.246, 0.469, 13.625], [5.505, 7.041, 23.985], [2.004, 1.792, 23.987], [0.253, 8.337, 24.363], [5.432, 8.464, 20.108], [3.735, 9.486, 20.676], [7.327, 1.653, 20.783], [9.004, 0.316, 22.597], [1.903, 8.361, 20.252], [5.502, 8.289, 22.401], [4.925, 0.158, 15.159], [7.24, 9.105, 20.796], [5.505, 5.566, 22.595], [0.226, 1.819, 20.074], [7.252, 8.338, 24.36], [3.629, 1.625, 20.356], [7.254, 3.089, 24.362], [6.695, 8.818, 18.361], [0.251, 3.088, 24.359], [0.254, 4.456, 22.885], [9.005, 7.041, 23.988], [9.005, 5.568, 22.598], [4.124, 2.862, 12.034], [7.237, 5.29, 19.095], [7.316, -0.096, 17.911], [4.972, 5.405, 14.692], [8.5, 6.828, 13.823], [5.633, 0.567, 19.107], [8.71, 2.787, 16.668], [10.319, 7.402, 15.491], [2.316, 2.012, 18.299], [8.724, 6.654, 19.215], [4.222, 8.758, 18.19], [10.537, 5.004, 12.136], [0.232, 9.523, 20.827], [3.262, 2.215, 13.574], [6.951, 3.486, 15.629], [5.781, 6.52, 19.736], [0.192, 0.563, 18.423], [0.169, 2.181, 16.954], [4.821, 8.467, 15.478], [4.485, 7.242, 13.677], [9.464, 9.774, 10.331], [5.544, 4.624, 16.144], [0.244, 4.97, 17.05], [7.201, 2.361, 13.618], [6.72, 5.573, 17.105], [9.347, 9.416, 14.104], [1.174, 6.576, 16.355], [2.494, 7.893, 16.208]]}, "run_times": ["melt and quench of 2 cells with the learned potential PET-MAD, 64 runs (170 atoms): 1,964 to 9,350 s each on 4 vCPUs (AMD EPYC, Intel Xeon).", "r²SCAN relaxation, 128 runs (170 atoms): 116 to 1,309 s each on 16 vCPUs (AMD EPYC, Intel Xeon).", "HSE06 single point, 4 runs (170 atoms): 805 to 995 s each on 16 vCPUs (Intel Xeon)."]}